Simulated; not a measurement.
{"formula": "La2Ir", "space_group": "Pnma", "property": "plasma frequency and Fermi velocity", "method": {"name": "r²SCAN", "program": "The DFT code and BoltzTraP2 26.3.1", "known_error": "In our tests on 28 metals, its plasma frequencies missed the measured ones by 13% in the median and were mostly too high, most of all in the magnets Fe and FeSn, at 1.7 and 2.6 times the measured."}, "notes": ["BoltzTraP2 interpolated the bands from 280 irreducible k-points. The sums over the Fermi surface are at 300 K, without spin–orbit coupling. The plasma frequency is Drude's, unscreened. All electrons are taken to have one mean free path λ, which isn't calculated. Correlations that make electrons heavier are left out."], "structure": {"cell": {"a": 7.321, "b": 5.233, "c": 8.87}, "sites": [["La", "4c", -0.004, 0.25, 0.1591], ["La", "4c", 0.3724, 0.25, 0.8956], ["Ir", "4c", 0.2529, 0.25, 0.561]], "relaxed_in": "r²SCAN", "starting_structure": "a calculated one from the Alexandria database"}, "values": {"plasma_frequency_eV": 2.84, "rms_fermi_velocity_1e5_m_per_s": 3.22, "resistivity_times_mean_free_path_1e-16_ohm_m2": 21.2, "lowest_plasma_frequency_eV": 2.49, "highest_plasma_frequency_eV": 3.41, "resistivity_times_mean_free_path_along_best_axis_1e-16_ohm_m2": 14.5, "resistivity_times_mean_free_path_along_worst_axis_1e-16_ohm_m2": 27.8}, "ground_state": {"method": "r²SCAN", "program": "dft", "energy_above_hull_meV_per_atom": 5, "magnetic_order": "none"}, "notes_on_the_results": {"notes": ["The plasma frequency is 3.41 eV along b, 2.52 along a and 2.49 along c, with a root mean square of 2.84. On their own k-mesh, these sums have 0.84 states per eV and atom at the Fermi level.", "The resistivity times λ is 14.5 × 10⁻¹⁶ Ω m² along b, 27.5 along a and 27.8 along c, with a harmonic mean of 21.2.", "The remaining notes are on the crystal's structure and ground state.", "The crystal lies 5 meV per atom above another structure of this formula, one from Alexandria in space group Pnma too but with its atoms arranged differently."]}, "run_times": {"this_property": ["r²SCAN single point with band energies, 5 runs (12 atoms, 144 k-points): from 10 s (bands at 48 k-points) to 37 s (bands at 320 k-points) on 16 vCPUs, summing to 2.2 min.", "BoltzTraP2, band interpolation and Boltzmann transport, 3 runs (12 atoms, 10 bands): from 2 s (48 irreducible k-points) to 2 s (280 irreducible k-points) on 4 vCPUs (AMD EPYC), summing to 6 s.", "Together these used 35 vCPU-minutes."]}}